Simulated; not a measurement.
{"formula": "YMg2Zn9", "space_group": "R-3m", "property": "optical response and colour of a metal", "method": {"name": "r²SCAN", "program": "dft", "known_error": "In our tests on 21 metals, its reflectance near 633 nm missed the measured one by 4 percentage points in the median, but by 19 to 28 in copper, TiN and AuAl₂, and in an earlier test by 38 in VN."}, "notes": ["The spectrum is that of independent particles, without local fields or spin–orbit coupling. The free electrons' damping isn't calculated, but taken as 0.1 eV. The transitions between bands are smeared by 0.1 eV, and their lifetimes, which would smooth peaks and dips, are left out.", "A reflectance is a flat surface's at normal incidence, and the colour is that of its mirror reflection in daylight. They and ε are means over polarisations. The film is free-standing and has that mean ε, and the sunlight is AM1.5G. The sphere is far smaller than the wavelength, and a value for a range is a mean over photon energy.", "The lowest plasmon is taken as the first energy at which ε₁ rises through zero with an ε₂ under 2, or under 5 if that zero is sharp. The strongest peak of energy loss can lie far higher. Over 8 eV ε₁ often grazes zero, so the plasmon can be many eV wide, and another zero could have counted. Its energy hasn't been tested against measurement."], "structure": {"cell": {"a": 5.207, "c": 24.955}, "sites": [["Y", "3a", 0, 0, 0], ["Mg", "6c", 0, 0, 0.1414], ["Zn", "3b", 0, 0, 0.5], ["Zn", "6c", 0, 0, 0.3333], ["Zn", "18h", 0.1645, 0.8355, 0.2485]], "relaxed_in": "r²SCAN", "starting_structure": "a calculated one from the Alexandria database"}, "values": {"unscreened_plasma_energy_of_free_electrons_eV": 4.82, "least_unscreened_plasma_energy_over_polarisations_eV": 4.52, "polarisation_of_plasmon_and_onset": "none, as they are those of the mean ε", "lowest_plasmon_eV": 12.37, "interband_onset_eV": null, "reflectance_percent": {"450 nm": 69, "550 nm": 68, "633 nm": 65, "650 nm": 66}, "permittivity_at_633_nm": {"ε1": -6.7, "ε2": 33}, "interband_ε2": {"0.5 eV": 80, "0.75 eV": 60, "1 eV": 42, "1.25 eV": 41, "1.5 eV": 37, "2 eV": 33, "3 eV": 17, "5 eV": 3.7}, "plasmonic_quality_−ε1/ε2_at_633_nm": 0.2, "colour_CIELAB": {"L*": 86, "a*": -2, "b*": -1, "C*": 2}, "sunlight_absorbed_by_an_opaque_piece_percent": 32, "daylight_through_a_10_nm_film_percent": 12, "width_of_hyperbolic_range_eV": 0.0, "absorption_of_a_small_sphere_in_water_um2_per_um3": {"400 to 700 nm": 9.7, "700 to 1350 nm": 3.6}, "mean_interband_ε2_from_800_to_2500_nm": 49}, "ground_state": {"method": "r²SCAN", "program": "dft", "energy_above_hull_meV_per_atom": 11, "magnetic_order": "none"}, "notes_on_the_results": {"notes": ["The free electrons' plasma energy is 4.82 eV (5.0 across c and 4.5 along c). With the transitions between bands, the lowest plasmon lies at 12.37 eV, where the mean ε₁ rises through zero and ε₂, with the free electrons' part, is 0.64.", "The mean ε₂ of the transitions between bands is already over 1 at 0.3 eV, the lowest energy that is looked at, so no onset is given. A clear window, in which it stays under 1 just above the plasmon, is looked for only where the plasmon lies under 5 eV.", "The absorption of a small sphere of it in water has no strong, clear peak between 0.5 and 5 eV, but rises to 89 μm² per μm³ by 5 eV. The sphere's plasmon needs ε₁ near −3.5 and a small ε₂.", "From 1.12 eV to 1.73 eV, ε₁ is negative for one polarisation and positive for another. But to count as hyperbolic it has to be larger in size than ε₂ in both, and no such range is 0.05 eV wide. Within that stretch it comes nearest at 1.56 eV, where ε is −7.6 + 36i across c and 7.2 + 40i along c."]}, "run_times": {"this_property": ["r²SCAN single point with independent-particle optics (12 atoms, 338 k-points, 169-point k-mesh for the optics, 136 bands, k·p interpolation between the k-points): 86 s on 4 vCPUs (AMD EPYC)."]}}